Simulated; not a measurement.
{"formula": "La4CoO8", "space_group": "Cmmm", "property": "magnetic ground state among collinear orders", "method": {"name": "r²SCAN+U (U = 2.3 eV on Co)", "program": "dft", "known_error": "On oxides and halides with a U in our tests, it told rightly whether a magnet has a net moment or is an antiferromagnet in 158 of 184, missed measured ordered moments by 0.3 μB on average, and gave an order to 10 of 11 that really have none. Its competing phases and elements may have used any of our builds. Put on one zero, their energies agreed within 0.13 meV per atom in nine of ten, but about one magnetic run in fifty ended in another state."}, "notes": ["The moments are spins alone, and a site's is that within a sphere whose radius is about 0.4 of its atom's shortest bond.", "A label such as O1 counts that element's sites, in the structure's order.", "In our tests on oxides, the gap in r²SCAN with a U missed measured ones by 0.5 eV on average, and was about as often too wide as too narrow."], "caution": "Some of these results are doubtful; see the notes after them.", "structure": {"cell": {"a": 5.286, "b": 12.746, "c": 5.322}, "sites": [["La", "4i", 0, 0.3662, 0], ["La", "4j", 0, 0.1344, 0.5], ["Co", "2a", 0, 0, 0], ["O", "4i", 0, 0.1601, 0], ["O", "4j", 0, 0.3123, 0.5], ["O", "8o", 0.247, 0, 0.2375]], "relaxed_in": "r²SCAN+U (U = 2.3 eV on Co)", "starting_structure": "a calculated one from the Materials Project"}, "values": {"magnetic_order": "ferromagnetic", "kind_of_order_is_decided_in_this_method": false, "net_moment_μB_per_formula_unit": 1.0, "magnetisation_T": 0.065, "site_moments_μB": {"Co": 0.94, "O1": -0.06}, "list_of_orders": [{"order": "parallel spins", "energy_meV_per_magnetic_atom": 0}, {"order": "spins opposed in none of the Co–Co pairs at 5.29 Å, all at 5.32 Å and none at 6.90 Å", "energy_meV_per_magnetic_atom": 0.1}, {"order": "spins opposed in all of the Co–Co pairs at 5.29 Å, none at 5.32 Å and half at 6.90 Å", "energy_meV_per_magnetic_atom": 0.3}, {"order": "spins opposed in all of the Co–Co pairs at 5.29 Å, all at 5.32 Å and half at 6.90 Å", "energy_meV_per_magnetic_atom": 0.5}]}, "ground_state": {"method": "r²SCAN+U", "program": "dft", "energy_above_hull_meV_per_atom": 66}, "notes_on_the_results": {"notes": ["By their coarse meshes of k-points, the list's energies can be several meV off.", "The magnetic order is undecided, since the lowest states are too close to rank with confidence. One of them has opposed spins and no net moment, and the values are for another.", "This is the lowest state found from 12 collinear starts. The list's distances and energies, per Co, are from rougher runs with fewer k-points, on the structure relaxed from parallel spins. With the full k-points, and relaxed only where that promised a gain, the best other state lies 0.1 meV per Co higher. In the rougher runs, an opposed order at +0.5 meV per Co has a gap in r²SCAN+U that is 0.11 eV wider than parallel spins'. The list leaves out further states, from +1.5 up.", "The electrons with a U may settle in several states, and this is the lowest that a search found in this cell. A run that starts from free atoms' orbitals, with high parallel spins, ends instead in another insulating state with moments of 2.3 μB. That lies 49 meV per atom above the lowest state that a search of the orbitals finds, with both on a starting guess that a learned potential had relaxed and DFT hadn't."]}}